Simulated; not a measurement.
{"formula": "Nb3Ru4Ge", "space_group": "R-3m", "property": "Bader charges", "method": {"name": "r²SCAN, with Bader's analysis of the density", "program": "our DFT code", "known_error": "In our tests on over 100 crystals, our DFT code's and VASP's mean charges of an element differed by 0.01 e in the median, and by about 0.3 e at most, in perchlorates, where our DFT code's match a calculation with all the electrons."}, "notes": ["Sites are numbered by element in the order of the structure's list, and are given only where an element's atoms differ by 0.05 e or more.", "A Bader charge is not an oxidation state: in a salt it's usually smaller, and in an alloy it also counts how the atoms share the space.", "Our own script averages the atoms' charges, and gives any maximum of the density on a bond between two like atoms of a non-metal or metalloid to those atoms.", "Electrons between the atoms, as in an electride, count as an atom's unless the density has a maximum there."], "caution": "The crystal's structure or ground state is in some doubt; see the notes after the results.", "values": {"mean_charges_e": {"Nb": 1.16, "Ru": -0.89, "Ge": 0.07}, "charges_of_unlike_sites_e": {"Nb1": 1.11, "Nb2": 1.18, "Ru1": -0.75, "Ru2": -1.02}, "mean_basin_volumes_Å3": {"Nb": 13.1, "Ru": 17.2, "Ge": 13.4}}, "structure": {"cell": {"a": 4.372, "c": 22.02}, "sites": [["Nb", "3a", 0, 0, 0], ["Nb", "6c", 0, 0, 0.2502], ["Ru", "6c", 0, 0, 0.1277], ["Ru", "6c", 0, 0, 0.3824], ["Ge", "3b", 0, 0, 0.5]], "relaxed_in": "r²SCAN", "starting_structure": "a calculated one from the Alexandria database"}, "ground_state": {"method": "r²SCAN", "program": "our DFT code", "energy_above_hull_meV_per_atom": 59, "magnetic_order": "ferromagnetic"}, "notes_on_the_results": {"notes": ["The remaining notes are on the crystal's structure and ground state.", "DFT often gives a metal weak moments that the real one lacks, so this one's may not be real.", "The ground state leaves out spin–orbit coupling, which is strong on Ru, and can change or remove the moments, and with them the order and any gap."]}, "run_times": {"this_property": ["Our DFT code, r²SCAN single point with Bader charges (8 atoms, 864 k-points, spin-polarised): 26 s on 16 vCPUs (AMD EPYC)."]}}